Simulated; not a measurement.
{"formula": "MgTa3Ru4", "space_group": "Pmmm", "property": "orbital make-up of the electronic states", "method": {"name": "r²SCAN, with Löwdin's projections of the states", "program": "our DFT code", "known_error": "In our tests on 61 crystals, our DFT code and VASP agreed within 0.05 eV on a centre and 1 point on a share nine times in ten, but another choice of orbitals often changes a share by 10 to 60% of itself, and typically moves a centre by 0.1 eV, or by 0.3 for an early metal's d and 0.7 for a metal's p."}, "notes": ["Our DFT code projects the states on free atoms' orbitals, made orthogonal by Löwdin's method, and our own script averages over energy, so counts and shares are approximate.", "A shell's centre is the mean energy of the middle 80% of its filled states, over all its element's atoms, and its marks are the means around their 10% and 90% points. Its count includes its share of the bonds, so a formally empty shell has one too.", "Energies are from the Fermi level, and states are counted down to −12 eV, or −17 for Ta 5d. A shell may have gaps between its marks, so its centre is a mean and needn't be a level. Weight in a distant band can pull a mark far out, and the centre too.", "Densities of states are of both spins, and are converged to about 5%, except beside narrow peaks and in dips. Those at the Fermi level are averaged over about 0.1 eV, so beside a steep edge they take in its tail.", "The rest of the states lies in shells that aren't named, such as most elements' outer s, or in no orbital, as between the atoms. Most metals' empty p shells aren't projected on, so their neighbours' counts and shares take in part of that weight.", "These states are calculated without spin–orbit coupling, which would split Ta 5d."], "caution": "The crystal's structure or ground state is in some doubt; see the notes after the results.", "structure": {"cell": {"a": 3.146, "b": 4.445, "c": 8.823}, "sites": [["Mg", "1a", 0, 0, 0], ["Ta", "1c", 0, 0, 0.5], ["Ta", "2r", 0, 0.5, 0.241], ["Ru", "1f", 0.5, 0.5, 0], ["Ru", "1h", 0.5, 0.5, 0.5], ["Ru", "2s", 0.5, 0, 0.2567]], "relaxed_in": "r²SCAN", "starting_structure": "a calculated one from the Alexandria database"}, "values": {"filled_shells": {"Ta 5d": {"electrons_per_atom": 3.8, "centre_eV": -3.82, "lower_mark_eV": -5.7, "upper_mark_eV": -1.4}, "Ru 4d": {"electrons_per_atom": 7.4, "centre_eV": -3.47, "lower_mark_eV": -5.4, "upper_mark_eV": -1.7}}, "states_at_the_fermi_level_per_eV_per_atom": 0.37, "mean_states_per_eV_per_atom_in_ranges_from_the_fermi_level": {"−1.5 to 0 eV": 0.3, "−0.3 to 0 eV": 0.27, "0 to 0.3 eV": 0.74, "0 to 1.5 eV": 1.21}, "shares_at_the_fermi_level_percent": {"Ru 4d": 54, "Ta 5d": 41, "the rest": 6}, "states_at_the_fermi_level_per_eV_per_atom_of_its_element": {"Ta 5d": 0.4, "Ru 4d": 0.4}}, "ground_state": {"method": "r²SCAN", "program": "our DFT code", "energy_above_hull_meV_per_atom": 36, "magnetic_order": "ferromagnetic", "kind_of_order_is_decided_in_this_method": false}, "notes_on_the_results": {"notes": ["Within 1.5 eV of the Fermi level the density of states, per eV and atom and averaged over about 0.1 eV, is highest (1.45) at +0.45 eV. Within 1.5 eV of the Fermi level it is lowest (0.20) at −0.60 eV.", "The remaining notes are on the crystal's structure and ground state.", "The crystal lies 36 meV per atom above another structure of this formula, one built by analogy with a form of MgRu₄Sn₃, in space group I4/mmm.", "The magnetic order is undecided, since the lowest states are too close to rank with confidence. DFT often gives a metal weak moments that the real one lacks, so this one's may not be real."]}, "run_times": {"this_property": ["Our DFT code, r²SCAN single point with density of states (8 atoms, 352 k-points, 2,520-point k-mesh for the density of states, spin-polarised): 58 s on 16 vCPUs (AMD EPYC)."]}}